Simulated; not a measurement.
{"formula": "NbPt2", "space_group": "Immm", "property": "phonon-limited electrical resistivity", "method": {"name": "Harmonic phonons and their coupling to the electrons by linear response in r²SCAN, without spin–orbit coupling, and then the Boltzmann equation, whose result our own script scales to the converged plasma energy", "program": "dft", "known_error": "In our tests it gave 0.35 to 1.6 times the measured resistivities of 37 compounds, and typically 0.85 times."}, "notes": ["The mesh of phonons stands for a supercell 11 Å wide. The electrons' smearing of 0.4 eV, with which the phonons were calculated, can hide a weak charge-density wave. For the sums over the Fermi surface, the phonons and their coupling were interpolated onto a much denser mesh.", "The resistivity that is given without an axis is the inverse of the conductivity's mean over directions, the mean free path is a mean too, and the plasma energy a root mean square.", "Spin–orbit coupling is left out, which may matter with Pt.", "In our tests on 20 superconductors, λ in r²SCAN was typically 1.5 times the value inferred from experiment."], "caution": "Some of these results are doubtful; see the notes after them.", "values": {"resistivity_300K_microohm_cm": 12, "resistivity_by_axis_300K_microohm_cm": {"a": 7.4, "b": 13, "c": 32}, "resistivity_rise_300K_percent_per_K": 0.36, "resistivity_77K_microohm_cm": 2.0, "resistivity_of_8nm_wire_along_best_of_three_axes_300K_microohm_cm": 12, "current_weighted_mean_free_path_300K_nm": 8.4, "drude_lifetime_300K_fs": 9.8, "electronic_thermal_conductivity_by_wiedemann_franz_300K_W_per_m_K": 59, "plasma_energy_eV": 6.4, "plasma_energy_by_axis_eV": {"a": 8.4, "b": 5.9, "c": 3.8}, "root_mean_square_fermi_speed_1e6_m_per_s": 0.68, "states_of_both_spins_at_fermi_level_per_eV_per_atom": 0.53, "electron_phonon_coupling_lambda": 0.43, "transport_electron_phonon_coupling": 0.46, "phonon_energy_below_which_half_of_the_transport_coupling_lies_meV": 17, "phonon_energy_below_which_half_of_the_resistivity_at_77K_lies_meV": 14}, "structure": {"cell": {"a": 2.808, "b": 3.969, "c": 8.519}, "sites": [["Nb", "2a", 0, 0, 0], ["Pt", "4i", 0, 0, 0.3356]], "relaxed_in": "r²SCAN", "starting_structure": "a measured one from the Crystallography Open Database"}, "ground_state": {"method": "r²SCAN", "program": "dft", "energy_above_hull_meV_per_atom": 0, "magnetic_order": "none"}, "notes_on_the_results": {"notes": ["In μΩ cm, the resistivity is 1207 times the transport coupling, λ_tr, over the square of the plasma energy in eV, times 0.96 for how fully 300 K excites the phonons, and times 0.93 for the rest: the current favours the states that scatter least, and the bands change within kT of the Fermi level. The rise with temperature and the value at 77 K are by Ziman's formula, which at 77 K lay 10 to 80% above the full Boltzmann equation in our tests.", "The wire is a square one along a, the best of three directions at right angles, whose walls scatter every electron diffusely. Wires in other directions may differ: in our two tests on cubic metals, they gave up to 7% more in NiAl, and about twice as much in ReO₃.", "The mean free path isn't scaled to the converged plasma energy, and its convergence with the mesh for the Fermi surface wasn't checked. With an eighth of the points on the mesh for the Fermi surface, the resistivity comes out within 1%, and the wire's differs by 1%. The full mesh's density of states is within 3% of the converged one. The phonons' own mesh wasn't refined. At q = (0, 0.5, 0.5) and q = (0.5, 0, 0.5) in the reciprocal axes of the cell that is given, where a distortion would double the primitive cell, the phonons are merely interpolated, so an instability there could be missed.", "The remaining notes are on the crystal's structure and ground state.", "Learned potentials relaxed some other structures of this formula and put them higher, and DFT didn't calculate them, so one may still be lower."]}, "run_times": {"this_property": ["r²SCAN single point (3 atoms, 200 k-points): 5 s on 4 vCPUs (AMD EPYC).", "r²SCAN relaxation (3 atoms, 960 k-points, 5 steps): 14 s on 4 vCPUs (AMD EPYC).", "r²SCAN relaxation (3 atoms, 4,608 k-points, 4 steps): 16 s on 16 vCPUs (AMD EPYC).", "r²SCAN DFPT electron–phonon coupling with its ground state, Boltzmann resistivity and Eliashberg equations (3 atoms, 864 k-points, 32-point q-mesh, 16,384-point fine k- and q-mesh): 25 min on 60 vCPUs (Intel Xeon).", "Together these used 25 vCPU-hours."]}}